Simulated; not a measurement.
{"formula": "(NH4)2S", "space_group": "Fm-3m", "property": "spin–orbit splittings at the band edges", "method": {"name": "r²SCAN with spin–orbit coupling", "program": "dft", "known_error": "In our tests on 11 semiconductors with no atom heavier than tellurium, r²SCAN's split-off energies were typically 5% under the measured ones (in Carrier and Wei, arXiv:cond-mat/0403409), while its gaps are usually too narrow, and its spin splittings have had only one test against measurement (Sakano et al., arXiv:1205.3005)."}, "notes": ["The bands, and so the gap, were made self-consistent with spin–orbit coupling, with no atom moved.", "The crystal has an inversion, which with time reversal keeps every level twofold, so no band's spins are split.", "The remaining notes are on the crystal's structure and ground state.", "In a crystal of molecules, the gap in r²SCAN+rVV10 was typically 35 to 45% narrower than by G₀W₀ in our tests."], "structure": {"cell": {"a": 7.512}, "sites": [["N", "8c", 0.25, 0.25, 0.25], ["H", "32f", 0.1694, 0.1694, 0.1694], ["S", "4a", 0, 0, 0]], "relaxed_in": "r²SCAN+rVV10", "starting_structure": "a calculated one from the Open Quantum Materials Database"}, "values": {"r²SCAN_gap_without_the_coupling_eV": 3.81, "r²SCAN_gap_with_the_coupling_eV": 3.79, "valence_top_at": "X", "conduction_bottom_at": "Γ", "valence_spin_splitting_meV": 0, "valence_spin_splitting_coefficient_α_eV_Å": 0, "conduction_spin_splitting_meV": 0, "conduction_spin_splitting_coefficient_α_eV_Å": 0}, "ground_state": {"method": "r²SCAN+rVV10", "program": "dft", "energy_above_hull_meV_per_atom": 0, "magnetic_order": "none"}, "notes_on_the_results": {"notes": ["Without the coupling, neither edge is a threefold level that lies clear of the other bands, so no split-off energy is given.", "The remaining notes are on the crystal's structure and ground state.", "The crystal's relaxation began in space group I4/mmm with 11 atoms in the primitive cell, and ended within 0.03 Å of the higher symmetry of space group Fm-3m."]}, "run_times": {"this_property": ["r²SCAN single point, 2 runs (11 atoms): 3 s (5×5×5 k-mesh) and 5 s (7×7×7 k-mesh) on 4 vCPUs (Intel Xeon).", "r²SCAN single point with band energies, 2 runs (11 atoms, 5×5×5 k-mesh): 4 s (bands at 5 k-points) and 6 s (bands at 30 k-points) on 4 vCPUs (Intel Xeon).", "r²SCAN+SOC single point with band energies (11 atoms, 5×5×5 k-mesh, with a search for the band edges over many further k-points): 4 s on 16 vCPUs (Intel Xeon).", "Together these used 2.3 vCPU-minutes."]}}